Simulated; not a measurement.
{"formula": "Sc2O3", "space_group": "Ia-3", "property": "point defect", "of": {"defect": "interstitial Zn"}, "method": {"name": "HSE06 supercell at one k-point, with the atoms relaxed from where r²SCAN left them after a search in PBEsol, and corrected for its size, with r²SCAN's changes of energy in a larger supercell of 160 atoms", "program": "VASP 6.6.1, with our DFT code for the band gap and the permittivities, and pydefect 0.10.1 for the correction", "known_error": "This sort of defect wasn't checked systematically, but donors' levels deeper than 0.1 eV were 0.3 eV from measured ones on average, and anion vacancies' 0.5 eV; those tests had no larger supercell and no relaxation in the hybrid. This method failed a later check on impurities of many sorts, though it would have passed without the cases in Ge. It missed 11 of 52 measured levels, and we allowed at most a fifth. With each missed one put at a band edge, it was off by 17% of the gap on average, and a guess of mid-gap by 24%. That leaves out 54 more, which it hadn't settled or hadn't been run for. Of the 33 in hosts other than Ge it missed 2, and was off by 9%, against that guess's 24%."}, "notes": ["Each charge's spin was chosen at a k-point that splits degenerate levels, and in PBEsol unless another came close there, so a higher one may be the true one. Only its likeliest places were calculated, so a lower one may have been missed. Only the nearest neighbours are listed, so longer bonds may be left out.", "The remaining notes are on the crystal's structure and ground state.", "The gap in r²SCAN is typically 20 to 30% too narrow, by our tests."], "caution": "Some of these results are doubtful; see the notes after them.", "structure": {"cell": {"a": 9.836}, "sites": [["Sc", "8a", 0, 0, 0], ["Sc", "24d", 0.2859, 0, 0.25], ["O", "48e", 0.0955, 0.1415, 0.6312]], "relaxed_in": "r²SCAN", "starting_structure": "a measured one from the Crystallography Open Database"}, "values": {"host_band_gap_eV": 5.72, "stable_charges": [2, 0, -2], "further_charges_may_be_stable": true, "transition_levels": [{"charges": "+2/0", "above_valence_band_eV": 4.57, "below_conduction_band_eV": 1.15}, {"charges": "0/-2", "above_valence_band_eV": 5.36, "below_conduction_band_eV": 0.35}]}, "ground_state": {"method": "r²SCAN", "program": "our DFT code", "energy_above_hull_meV_per_atom": 0, "magnetic_order": "none"}, "notes_on_the_results": {"notes": ["Charges from +2 to −2 were calculated, in a supercell of 80 atoms whose images lie 9.8 Å apart. There, at one mean-value k-point, away from Γ, VASP relaxed 14 defect structures with PBEsol, and then, with r²SCAN, the best at each charge that the defect held. A relaxation stops, often at its first step in the second functional, once it is predicted to gain under 4 meV more in the first or 8 meV in the second, and that gain is counted. One that runs out of steps may have up to 50 meV left. The size correction (after Kumagai and Oba) uses a static permittivity of 15.6.", "VASP then relaxed the perfect cell and five of the defect's structures in HSE06, on the same lattice. The perfect cell's atoms moved by up to 0.01 Å, which gained 0.01 eV, and the defect's structures were given the same moves beforehand. The valence-band top is the perfect cell's highest level, moved by r²SCAN's step from its k-point to the true top. The gap of 5.72 eV is HSE06's by our DFT code on r²SCAN's structure, plus the 0.02 eV by which relaxing widened it at the cell's k-point.", "With r²SCAN, VASP also relaxed the states that are stable or nearly so in a larger supercell, of 160 atoms whose images lie 13.9 Å apart, and corrected them likewise. That changed their energies by −0.05 eV at +2, +0.03 eV at +1, +0.02 eV at 0, −0.07 eV at −1 and −0.05 eV at −2. HSE06 wasn't run in that cell, and its energies at those charges are given the same changes.", "As the Fermi level rises through the gap, the defect's charge goes from +2 to 0, then −2. (+2/0) lies 4.57 eV above the valence-band top and 1.15 eV below the conduction-band bottom. It takes more than one electron at once (negative U), and there the charge +1 lies 0.27 eV higher. (0/−2) lies 5.36 eV above the valence-band top and 0.35 eV below the conduction-band bottom. It takes more than one electron at once, but there the charge −1 lies 0.05 eV higher, so near that a negative U isn't shown.", "Counting from the valence-band top, the study from r²SCAN's energies, in HSE06's gap of 5.70 eV on r²SCAN's structure, has (+2/0) at 4.38 eV; (0/−2) at 5.19 eV.", "At a charge of +2, it has 6 O at 2.08 to 2.19 Å and 1 Sc at 2.53 Å. At a charge of 0, it has 3 O at 2.03 Å and 4 Sc at 2.47 Å. At a charge of −2, it has 2 O at 1.93 to 1.96 Å, and one O atom has moved 0.8 Å away from it.", "The defect's own relaxation in HSE06 gained 0.00 eV at +2, 0.01 eV at +1, 0.02 eV at 0, 0.01 eV at −1 and 0.01 eV at −2.", "The following capture's numbers are only for information, and aren't settled, since one of its two states isn't counted as stable. At a charge of 0 the defect can capture a hole from the valence-band top, which frees 4.29 eV. The atoms then move, by 1.9 amu^½ Å in mass-weighted distance, and give 1.07 eV to phonons, so the emission peaks at 3.22 eV. Of that relaxation, 0.33 eV is the correction for the cell's size, mostly for the ions' polarisation beyond it. The motion and its forces are only those within the cell. By the forces that set off that motion, the phonons' mean energy is 68 meV, and so the Huang–Rhys factor is 16. That makes the band 0.64 eV wide at half its height in the cold, and 0.68 eV at 300 K. The two states' parabolas cross 2.4 eV up, which is the classical barrier to capture without light. Any error in HSE06's gap passes into these energies. This capture is at the level (+1/0), 4.29 eV above the valence-band top and 1.42 eV below the conduction-band bottom. That isn't among the levels above, since the state at a charge of +1 misses being stable by 0.27 eV where it comes nearest. In that state, with one unpaired electron and 33% of the atoms' spin on one Zn, it has 3 O at 2.01 Å.", "HSE06 often makes so wide a gap too narrow, by a few tenths of an eV or, in the widest, by over 2 eV, so levels may lie further from one edge or both than is given, and one just inside the true gap may be missed.", "The functionals r²SCAN, HSE06 and DD-RSH-CAM agree that this defect can turn positive (a donor level) or negative (an acceptor level), but not on its charges: in r²SCAN and HSE06 it is stable at a charge of +2, 0 and −2; in DD-RSH-CAM at +2, 0, −1 and −2. A level counts here however deep it is, and needn't dope the crystal. Further charges may be stable in r²SCAN and HSE06. Of the levels that can be compared, (+2/0) differs most: r²SCAN, HSE06 and DD-RSH-CAM put it 77%, 80% and 76% of the way up their gaps, and differ by 4% of the gap. These results aren't independent: each hybrid starts from r²SCAN's structures and spins and tries no other charge, and r²SCAN takes HSE06's band edges.", "Across a series of dopants between the atoms in this crystal, r²SCAN, HSE06 and DD-RSH-CAM mostly agree on the trend of the levels that all three give as values. Among 12 dopants, 86 pairs of those levels have the same charges and lie at least 5% of the gap apart in some functional, and all three put 81 of these pairs in the same order. That leaves out any level that one of them doesn't settle, on which they may agree less. On whether a dopant can turn positive, negative, both or neither anywhere in the gap, they agree for 13 of the 13 whose stable charges all three give.", "The remaining notes are on the crystal's structure and ground state.", "Only estimates put some other structures of this formula higher, so one may still be lower. They rest partly on a stored DFT result in ABINIT's r²SCAN, shifted by a fit to the scale of our DFT code's r²SCAN, and partly on a structure that a learned potential relaxed, and DFT didn't."]}, "run_times": {"this_property": ["Our DFT code, r²SCAN single point (40 atoms, 3×3×3 k-mesh): 9 s on 4 vCPUs (AMD EPYC).", "Our DFT code, HSE06 single point with band energies (40 atoms, 3×3×3 k-mesh, bands at 3 k-points): 2.1 min on 16 vCPUs (AMD EPYC).", "Our DFT code, r²SCAN single point with band energies (40 atoms, 4×4×4 k-mesh, bands at 4 k-points): 6 s on 16 vCPUs (AMD EPYC).", "Our DFT code, r²SCAN DFPT Γ-point phonons, permittivity and Born charges with their ground state (40 atoms, 3×3×3 k-mesh, further k-points of its own for the field's response): 77 s on 16 vCPUs (AMD EPYC).", "pydefect, finite-size charge corrections, 25 runs: 2 to 3 s each on 4 vCPUs, summing to 55 s.", "Its runs, timed or not, include those on the perfect crystal, and the semilocal search for the defect's structures."]}}